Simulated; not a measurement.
{"formula": "LaMg2Au2Zn2", "space_group": "R-3m", "property": "orbital make-up of the electronic states", "method": {"name": "r²SCAN, with Löwdin's projections of the states", "program": "our DFT code", "known_error": "In our tests on 61 crystals, our DFT code and VASP agreed within 0.05 eV on a centre and 1 point on a share nine times in ten, but another choice of orbitals often changes a share by 10 to 60% of itself, and typically moves a centre by 0.1 eV, or by 0.3 for an early metal's d and 0.7 for a metal's p."}, "notes": ["Our DFT code projects the states on free atoms' orbitals, made orthogonal by Löwdin's method, and our own script averages over energy, so counts and shares are approximate.", "A shell's centre is the mean energy of the middle 80% of its filled states, over all its element's atoms, and its marks are the means around their 10% and 90% points. Its count includes its share of the bonds, so a formally empty shell has one too.", "In our tests against measurement (in arXiv:1505.05245 and arXiv:2007.11150), r²SCAN put the d states of Zn and Cd 1.6 to 3.2 eV too high.", "Energies are from the Fermi level, and states are counted down to −12 eV, or −17 for La 5d and Zn 3d. A shell may have gaps between its marks, so its centre is a mean and needn't be a level. Weight in a distant band can pull a mark far out, and the centre too.", "Densities of states are of both spins, and are converged to about 5%, except beside narrow peaks and in dips. Those at the Fermi level are averaged over about 0.1 eV, so beside a steep edge they take in its tail.", "The d shell of La is wide enough to take in part of the neighbours' states, so its weight in the filled states and at the Fermi level can be too high.", "The f shell of La is empty in the free atom, so its count is mixed in from other states, and its weight in the filled states and at the Fermi level depends much on the projection.", "These states are calculated without spin–orbit coupling, which would split Au 5d."], "caution": "Some of these results are doubtful; see the notes after them.", "values": {"filled_shells": {"La 5d": {"electrons_per_atom": 2.5, "centre_eV": -2.13, "lower_mark_eV": -6.0, "upper_mark_eV": -0.2}, "La 4f": {"electrons_per_atom": 0.2, "centre_eV": -1.64, "lower_mark_eV": -5.4, "upper_mark_eV": -0.1}, "Au 5d": {"electrons_per_atom": 9.7, "centre_eV": -5.11, "lower_mark_eV": -6.1, "upper_mark_eV": -4.5}, "Zn 3d": {"electrons_per_atom": 10.0, "centre_eV": -7.47, "lower_mark_eV": -7.7, "upper_mark_eV": -6.8}}, "states_at_the_fermi_level_per_eV_per_atom": 0.66, "mean_states_per_eV_per_atom_in_ranges_from_the_fermi_level": {"−1.5 to 0 eV": 0.41, "−0.3 to 0 eV": 0.57, "0 to 0.3 eV": 0.69, "0 to 1.5 eV": 0.46}, "shares_at_the_fermi_level_percent": {"La 5d": 37, "La 4f": 3, "Au 5d": 3, "the rest": 56}, "states_at_the_fermi_level_per_eV_per_atom_of_its_element": {"La 5d": 1.73, "La 4f": 0.16, "Au 5d": 0.068, "Zn 3d": 0.009}}, "structure": {"cell": {"a": 4.521, "c": 24.857}, "sites": [["La", "3a", 0, 0, 0], ["Mg", "6c", 0, 0, 0.1344], ["Au", "6c", 0, 0, 0.2469], ["Zn", "6c", 0, 0, 0.4164]], "relaxed_in": "r²SCAN", "starting_structure": "a calculated one from the Alexandria database"}, "ground_state": {"method": "r²SCAN", "program": "our DFT code", "energy_above_hull_meV_per_atom": 40, "magnetic_order": "none"}, "notes_on_the_results": {"notes": ["Within 1.5 eV of the Fermi level the density of states, per eV and atom and averaged over about 0.1 eV, is highest (0.73) at +0.10 eV. It stays above half of that from −0.58 to +0.93 eV. Within 1.5 eV of the Fermi level it is lowest (0.25) at +1.40 eV.", "The rest of the states lies in shells that aren't named, such as most elements' outer s, or in no orbital, as between the atoms. At the Fermi level it is so large that the named shells are a poor description. Most metals' empty p shells aren't projected on, so their neighbours' counts and shares take in part of that weight."]}, "run_times": {"this_property": ["Our DFT code, r²SCAN single point with density of states (7 atoms, 9×9×9 k-mesh, 17×17×17 k-mesh for the density of states): 21 s on 16 vCPUs (AMD EPYC)."]}}